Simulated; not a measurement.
{"formula": "Sr2PtGe", "space_group": "P2_1/m", "property": "electric field gradients and quadrupole couplings", "method": {"name": "r²SCAN", "program": "dft", "known_error": "These runs use's own PAW data, which differ from the ground state's."}, "notes": ["The gradients are for atoms at rest. Vzz is the tensor's principal value of largest size. A coupling is the size of eQVzz/h, for the isotope's tabulated quadrupole moment Q (Stone, IAEA, INDC(NDS)-0833, 2021). A site's number counts its element's sites in the structure's order.", "Spin–orbit coupling is left out, which can move the gradients at and beside Pt. In our tests it moved some heavy elements' by next to nothing, and Bi's in Bi₂Se₃ by over half.", "We haven't compared a gradient at Pt with measurement, so the known error doesn't cover it."], "caution": "Some of these results are doubtful; see the notes after them.", "structure": {"cell": {"a": 5.727, "b": 4.621, "c": 8.797, "beta": 101.54}, "sites": [["Sr", "2e", 0.2117, 0.25, 0.4303], ["Sr", "2e", 0.7238, 0.25, 0.9238], ["Pt", "2e", 0.1795, 0.25, 0.7726], ["Ge", "2e", 0.6768, 0.25, 0.2704]], "relaxed_in": "r²SCAN", "starting_structure": "a calculated one from the Alexandria database"}, "values": {"sites": {"Sr1": {"Vzz_1e21_V_per_m2": -3.64, "asymmetry": 0.74, "isotope": "87Sr", "quadrupole_coupling_size_MHz": 26.8, "highest_NQR_line_MHz": 4.27}, "Sr2": {"Vzz_1e21_V_per_m2": 2.78, "asymmetry": 0.77, "isotope": "87Sr", "quadrupole_coupling_size_MHz": 20.5, "highest_NQR_line_MHz": 3.24}, "Pt": {"Vzz_1e21_V_per_m2": -47.4, "asymmetry": 0.1, "Vzz_axis": "along b"}, "Ge": {"Vzz_1e21_V_per_m2": 3.99, "asymmetry": 0.52, "isotope": "73Ge", "quadrupole_coupling_size_MHz": 18.9, "highest_NQR_line_MHz": 3.08}}}, "ground_state": {"method": "r²SCAN", "program": "dft", "energy_above_hull_meV_per_atom": 21, "magnetic_order": "none"}, "notes_on_the_results": {"notes": ["By Löwdin's projections in the DFT code, Pt's d orbitals hold 9.12 electrons, and dxy + dx²−y² − (dxz + dyz)/2 − dz² is +0.17, with z along the axis of Vzz. These counts move charge from anions to cations, so they compare only between sites with like neighbours, and to about 0.03 electron. A positive imbalance makes Vzz more positive, but uneven p orbitals, which aren't counted, often outweigh it.", "The gradient at Pt is what is left of large parts that cancel.", "At Sr1, Sr2 and Ge, a coarser mesh of k-points may change the gradient by up to a quarter, or by 0.04 × 10²¹ V/m² where it is small."]}, "run_times": {"this_property": ["r²SCAN single point with electric field gradients (8 atoms, 1,728 k-points): 2.2 min on 16 vCPUs (Intel Xeon).", "r²SCAN single point with electric field gradients on a coarser k-mesh as a check (8 atoms, 864 k-points): 92 s on 4 vCPUs (Intel Xeon).", "r²SCAN single point (8 atoms, 432 k-points): 13 s on 16 vCPUs (AMD EPYC).", "Together these used 45 vCPU-minutes."]}}